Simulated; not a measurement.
{"formula": "La2Cu2AsO2Te", "space_group": "P4mm", "property": "Bader charges", "method": {"name": "r²SCAN, with Bader's analysis of the density", "program": "our DFT code", "known_error": "In our tests on over 100 crystals, our DFT code's and VASP's mean charges of an element differed by 0.01 e in the median, and by about 0.3 e at most, in perchlorates, where our DFT code's match a calculation with all the electrons."}, "notes": ["A Bader charge is not an oxidation state: in a salt it's usually smaller, and in an alloy it also counts how the atoms share the space.", "Our own script averages the atoms' charges, and gives any maximum of the density on a bond between two like atoms of a non-metal or metalloid to those atoms.", "Electrons between the atoms, as in an electride, count as an atom's unless the density has a maximum there.", "The values leave out spin–orbit coupling."], "structure": {"cell": {"a": 4.074, "c": 9.37}, "sites": [["La", "1a", 0, 0, 0], ["La", "1b", 0.5, 0.5, 0.2615], ["Cu", "2c", 0.5, 0, 0.5915], ["As", "1a", 0, 0, 0.4496], ["O", "2c", 0.5, 0, 0.1261], ["Te", "1b", 0.5, 0.5, 0.7796]], "relaxed_in": "r²SCAN", "starting_structure": "a calculated one from the Open Quantum Materials Database"}, "values": {"mean_charges_e": {"La": 2.01, "Cu": 0.21, "As": -0.89, "O": -1.35, "Te": -0.85}, "mean_basin_volumes_Å3": {"La": 19.9, "Cu": 14.4, "As": 25.6, "O": 13.4, "Te": 34.6}}, "ground_state": {"method": "r²SCAN", "program": "our DFT code", "energy_above_hull_meV_per_atom": 59, "magnetic_order": "none"}, "run_times": {"this_property": ["Our DFT code, r²SCAN single point with Bader charges (8 atoms, 576 k-points): 33 s on 4 vCPUs (AMD EPYC)."]}}